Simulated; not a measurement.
{"formula": "HoTl3", "space_group": "Pm-3m", "property": "surface energy and work function", "of": {"face": "(1 1 0)", "termination": "half a plane of Tl, with HoTl at 1.66 Å beneath it as cut"}, "method": {"name": "r²SCAN on a slab", "program": "our DFT code", "known_error": "In our r²SCAN tests, work functions were 0.2 eV too low on average and up to 0.7 (37 faces of 16 crystals), and five elements' mean surface energies within 21% of measurement; compounds' are untested."}, "notes": ["The surface stress is rough: in our test on one face of a metal, it went from 0.8 to 1.9 N/m with the mesh and the thickness.", "The cut leaves half of one plane on each side, and a face that ends in a whole plane can have very different values.", "The cut breaks 19.1 Ho–Tl (3.33 Å) and 19.1 Tl–Tl (3.33 Å) bonds per nm², for the two new faces together.", "The slab is bare and stoichiometric. A learned potential (PET-OMat) chose its cut and starting positions, from which r²SCAN relaxed it. A reconstruction may have been missed, and no other thickness was tried.", "The values leave out spin–orbit coupling.", "The remaining notes are on the crystal's structure and ground state.", "Ho is calculated as trivalent, with its 4f electrons held in the core, so their moment and levels are left out. Its PAW file is pslibrary's, regenerated with an added f projector that was set by agreement with VASP.", "The ground state's values with spin–orbit coupling are our DFT code's without it, plus the changes that VASP finds in r²SCAN, since our DFT code can't add it with our PAW files that hold 4f electrons in the core."], "caution": "The crystal's structure or ground state is in some doubt; see the notes after the results.", "structure": {"cell": {"a": 4.709}, "sites": [["Ho", "1a", 0, 0, 0], ["Tl", "3c", 0, 0.5, 0.5]], "relaxed_in": "r²SCAN", "starting_structure": "a measured one from the Crystallography Open Database", "slab": {"atoms": 40, "thickness_A": 16.6, "surface_cell": {"a": 6.66, "b": 9.42, "gamma": 90.0}}}, "values": {"surface_energy_J_per_m2": 0.67, "work_function_eV": 3.82, "tensile_surface_stress_averaged_over_directions_N_per_m": 1.2, "outer_atoms_move_out_from_slab_middle_A": {"Tl": -0.06}}, "ground_state": {"method": "r²SCAN", "program": "our DFT code", "energy_above_hull_meV_per_atom": 0, "magnetic_order_without_4f_moments": "none"}, "notes_on_the_results": {"notes": ["Another cut of this face gives 0.68 J/m², as the mean of its two sides.", "The remaining notes are on the crystal's structure and ground state.", "Learned potentials relaxed some other structures of this formula and put them higher, and DFT didn't calculate them, so one may still be lower."]}, "run_times": {"this_property": ["The learned potential PET-OMat, first guess at the structure, which DFT may not use (4 atoms): 8 s on 4 vCPUs (AMD EPYC).", "The learned potential PET-OMat, screening and relaxations of candidate slabs, 3 runs (at most 112 atoms): from 23 s (1 face) to 54 s (9 faces) on 16 vCPUs, summing to 1.8 min.", "Our DFT code, r²SCAN relaxation in a fixed cell, 5 runs (cell with vacuum): from 17 s (12 atoms, 64 k-points, 5 steps) to 73 s (40 atoms, 24 k-points, 7 steps) on 16 vCPUs (Intel Xeon), summing to 3.6 min.", "Our DFT code, r²SCAN single point, 4 runs (cell with vacuum): from 41 s (24 atoms, 81 k-points) to 2.1 min (40 atoms, 54 k-points) on 16 vCPUs (Intel Xeon), summing to 6.0 min.", "Our DFT code, r²SCAN single point, 6 runs: from 24 s (4 atoms, 2,016 k-points) to 2.0 min (8 atoms, 1,080 k-points) on 4 vCPUs (Intel Xeon), summing to 7.1 min.", "Together these used 3.5 vCPU-hours.", "These runs were for 5 cuts of its faces together."]}}